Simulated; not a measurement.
{"step": "SiI4* → SiI3* + I*", "face": "hexagonal MoSi₂(10-11)", "about": "Part of a network of reactions for the thermal atomic layer deposition of MoSi2 on itself. The slab was cut from the crystal at rev-vdW-DF2's lattice (a = 4.612, c = 6.600 Å), and is 6.8 Å thick, with its lowest 45% of atoms held and Si outermost. In rev-vdW-DF2 it had the lowest surface energy, by only 0.7%, of 24 endings of 6 low-index faces that aren't polar, each in its smallest cell, at chemical potentials midway between those of the film's equilibria with its two neighbouring solids. In rev-vdW-DF2's tests of this slab with Cl, CO and an adatom, a finer k-mesh than the energies' moved an energy of adsorption by up to 0.02 eV (1.5%), a wider cell (where the site was the same) by 0.02 eV (1.3%), and more held layers by 0.03 eV (2.0%), where the percentages are of those energies' mean size. The solid MoSi2 of a cycle's reactions is the usual form, against which this one's static energy is +0.028 eV an atom in rev-vdW-DF2. The film is taken to be this form of the crystal, though it may grow in another, or be amorphous.", "method": "Plane-wave PAW DFT in our DFT code. rev-vdW-DF2 made the structures and vibrations, from starts that learned potentials proposed, and r²SCAN+rVV10, optB88-vdW and RPBE are single points on those structures. optB88-vdW is close kin to rev-vdW-DF2, so their agreement shows little, and RPBE has no dispersion, so it binds large fragments too weakly. A star marks what is adsorbed. Each fragment is alone in its cell on a clean face, where a film that grows is crowded and rough. Energies are electronic, with no zero-point energy unless they say so. The slab is Mo18Si42, with its lowest 27 atoms held, in a cell of 1.07 nm² by 27.5 Å, with a dipole correction. Its k-mesh is 2×2 shifted for structures and 3×3 for energies, which are extrapolated from a Gaussian smearing of 0.2 eV. Each energy had a search for lower electronic states. rev-vdW-DF2's also tested for a magnet, and the other methods have spin only where it found one. Wavenumbers are with the slab held still, so by the reduced mass the stretch of a bond to one of its atoms is too low, by up to about half where that atom is much the lighter. Reactants and products are each at their lowest found, and apart, from runs that aren't among those timed here. For a metal complex that any cycle doses, a whole silane, H2, O2, O3 and N2O, that is only among the forms in which it lands from the gas. Free molecules and solids were relaxed in rev-vdW-DF2 too, in cells and meshes of their own, and each method has one cutoff for them and the slab. Atoms count as bonded within 1.22 times the sum of their covalent radii plus 0.1 Å, and hollows of different stacking aren't told apart.", "search": "The learned potential PET-MAD began 18 scans and 40 guesses with the bonds half made, and refined the lowest, which it also tried at 24 other places. Another learned potential climbed from 32 copies of the lowest tops. DFT tried 2 of the lowest paths, and a lower one may exist. Moves between sites and conformers are taken to be faster than the step. One calculator jumped between all these structures, which is the likely cause of any warning on its trajectory's energy.", "known_errors": ["Against 15 barriers of small molecules on Ru, Rh, Ir and NiAl, derived from measurements (three are those of functionals that match molecular beams, one of them RPBE), the mean absolute error was 0.41 eV (46% of the mean size) in rev-vdW-DF2, 0.50 (55%) in r²SCAN+rVV10, 0.35 (39%) in optB88-vdW and 0.16 (18%) in RPBE. On average rev-vdW-DF2 put the 7 from the gas 0.56 eV (77%) too low, the 5 splittings on the surface 0.29 eV (31%) too low and the 3 recombinations 0.28 eV (22%) too high. In rev-vdW-DF2, 29 differences between them of over 0.2 eV (0.87 on average) were 58% off, and 86% had the right sign. So rev-vdW-DF2 missed our pass mark (0.2 eV and 25%, with differences under 50% off and 85% right in sign). RPBE met it. Trends between faces are barely tested. No measured case had a halogen, a precursor or a large ligand, or was on Mo or a silicide.", "A random 162 steps were searched again on PET-MAD alone, about three times as hard and from another seed. In rev-vdW-DF2 its top was over 0.1 eV lower (about 14% of a typical barrier) in 24, and that much higher in 11. Only 10 of the lower ones were converged saddles that lead to the products, and those were at most 0.5 eV lower.", "As a test of the program alone, VASP made r²SCAN+rVV10 single points on the same structures for 1099 steps of smaller fragments without spin. Its barriers differed from our DFT code's by a mean 0.004 eV (0.6% of their mean size), and by at most 0.03."], "outcome": "On the lowest proposed path DFT found no saddle, and its start relaxed straight to the products. The top is no stationary point: DFT relaxed it with its reacting coordinates held where PET-MAD's path was highest, and with springs on any other bond within the adsorbate that was about to part.", "reaction_energy_eV": {"rev-vdW-DF2": -1.76, "r²SCAN+rVV10": -1.9, "optB88-vdW": -1.54, "RPBE": -0.87, "range": "1.03 eV, 68% of their mean size (0.36 eV without RPBE)", "signs": "agree"}, "in_rev-vdW-DF2": {"apart": {"SiI4*": "no bond to the slab", "I*": "I to 1 Mo and 1 Si", "SiI3*": "Si to 1 Mo and 2 Si; I to 1 Si; I to 1 Mo and 1 Si"}, "along_the_path": {"top": {"eV_against_the_top_on_the_structures_mesh": 0.0, "parting_Si2–I4_Å": 2.9, "bonded": "I to 1 Si (×2); I to 1 Mo and 1 Si"}, "after": {"eV_against_the_top_on_the_structures_mesh": -0.81, "parting_Si2–I4_Å": 4.8, "bonded": "Si to 1 Si; I to 1 Mo and 1 Si"}}, "at_the_top": {"bonds_to_the_slab_Å": {"I3–Si(s)": [2.66], "I4–Si(s)": [2.74], "I4–Mo(s)": [2.89], "I5–Si(s)": [2.81]}, "own_bonds_Å": {"I1–Si2": 2.55, "Si2–I3": 2.98, "Si2–I4": 2.9, "Si2–I5": 2.79}, "bader_charge_e": -0.66, "bader_charges_e": {"I1": -0.41, "Si2": 0.71, "I3": -0.35, "I4": -0.29, "I5": -0.33}, "work_function_eV": {"clean": 5.07, "with_it": 5.15}, "d_band_centre_of_the_bonded_atoms_when_clean_eV": -0.1, "largest_move_of_a_slab_atom_Å": 0.96, "wavenumbers_cm-1": "11 29 40 50 53 55 66 69 83 93 100 105 172 179 292", "structure_Å": "I1 0.00 0.00 4.80; Si2 0.09 -0.31 2.27; I3 1.77 2.14 2.00; I4 -1.96 1.60 1.51; I5 -1.96 -2.21 2.31; Si(s) 1.18 1.57 -0.54; Mo(s) -1.22 2.28 -1.20; Si(s) -4.19 0.64 0.24; Si(s) -2.00 -1.92 -0.48"}}, "notes": ["SiI4* is taken as it lands from the gas, with no full bond from its Si to the slab. A form with one may be much lower, and may be the one in which it lands on another face.", "Another path has a saddle in rev-vdW-DF2, at +0.91 eV from this top.", "In RPBE the reactant lies above the free molecule at this structure, so that method's rates here mean little.", "In rev-vdW-DF2, r²SCAN+rVV10, optB88-vdW the top lies below the reactants or the products, so the barrier is at least the rise to the higher of those."], "notes_on_the_results": {"doubts": ["I* moves an atom of the slab by 0.85 Å, so it doesn't simply lie on the face as that was cut.", "SiI3* moves an atom of the slab by 0.9 Å, so it doesn't simply lie on the face as that was cut.", "The top moves an atom of the slab by 0.96 Å, so it doesn't simply lie on the face as that was cut."]}, "run_times": ["a search for a fragment's poses with the learned potential PET-MAD (65 atoms): 401 s on 16 vCPUs (AMD EPYC).", "a search for a step's saddles with the learned potential PET-MAD (65 atoms): 1,080 s on 16 vCPUs (AMD EPYC).", "rev-vdW-DF2 search for a saddle and its ends in our DFT code, with the learned potential PET-MAD choosing the steps, 2 runs (65 atoms): 225 to 1,161 s each on 16 vCPUs (AMD EPYC).", "rev-vdW-DF2 relaxation of a slab in our DFT code (60 atoms): 35 s on 16 vCPUs (Intel Xeon).", "rev-vdW-DF2 single point on a slab in our DFT code, with a search for lower electronic states, 3 runs (60 to 65 atoms): 16 to 329 s each on 16 vCPUs (AMD EPYC, Intel Xeon).", "r²SCAN+rVV10 single point on a slab in our DFT code, with a search for lower electronic states, 2 runs (60 to 65 atoms): 63 to 78 s each on 16 vCPUs (AMD EPYC).", "optB88-vdW single point on a slab in our DFT code, with a search for lower electronic states, 2 runs (60 to 65 atoms): 60 to 92 s each on 16 vCPUs (Intel Xeon).", "RPBE single point on a slab in our DFT code, with a search for lower electronic states, 2 runs (60 to 65 atoms): 20 to 74 s each on 16 vCPUs (AMD EPYC, Intel Xeon).", "searches for saddles and their ends with a learned potential, and not DFT (65 atoms): 26 s on one shared H100.", "rev-vdW-DF2 force constants of an adsorbate by finite differences in our DFT code (65 atoms): 461 s on 16 vCPUs (Intel Xeon)."]}